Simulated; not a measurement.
{"formula": "Ba2ZnTeS5", "space_group": "Cmc2_1", "property": "relaxed structure and formation energy", "method": {"name": "r²SCAN+rVV10", "program": "dft", "known_error": "On compounds with a large volume per atom in our tests, it missed measured formation enthalpies by 0.06 eV per atom and volumes by 1.7% on average. Its competing phases and elements may have used any of our builds. Put on one zero, their energies agreed within 0.13 meV per atom in nine of ten, but about one magnetic run in fifty ended in another state."}, "notes": ["A learned potential took the relaxation's first steps, and DFT finished it. No distortion of lower symmetry was looked for, except any that an order of spins or orbitals brings, so the crystal may be unstable against one.", "The values with spin–orbit coupling rest on a further run, with no atom moved. All the others leave it out.", "The hull is built from a list of measured and predicted phases of these elements, in the same method. Most of those were relaxed by a learned potential and then loosely by DFT, which in a few left the potential's cell as it was.", "A label such as Ba1 counts that element's sites, in the structure's order.", "The formation energy is relative to bcc Ba, hcp Zn, trigonal Te and orthorhombic S₈.", "Our list of phases has no other structure of this formula, so none was compared.", "Without spin–orbit coupling, a narrow gap in r²SCAN+rVV10 of a compound of Sb, Te, Hg or Tl can be too wide as well as too narrow."], "structure": {"cell": {"a": 4.059, "b": 18.083, "c": 12.523}, "sites": [["Ba", "4a", 0, 0.1044, 0], ["Ba", "4a", 0, 0.1252, 0.385], ["Zn", "4a", 0, 0.4439, 0.2368], ["Te", "4a", 0, 0.2152, 0.6723], ["S", "4a", 0, 0.0553, 0.6419], ["S", "4a", 0, 0.2785, 0.0307], ["S", "4a", 0, 0.3057, 0.3146], ["S", "4a", 0, 0.3509, 0.6901], ["S", "4a", 0, 0.5002, 0.3986]], "relaxed_in": "r²SCAN+rVV10", "before_relaxation": {"source": "a calculated one from the Alexandria database", "space_group": "Cmc2_1", "cell": {"a": 4.104, "b": 18.357, "c": 12.726}, "sites": [["Ba", "4a", 0, 0.1036, 0], ["Ba", "4a", 0, 0.124, 0.3802], ["Zn", "4a", 0, 0.4396, 0.2351], ["Te", "4a", 0, 0.2157, 0.6666], ["S", "4a", 0, 0.0596, 0.6392], ["S", "4a", 0, 0.2774, 0.0257], ["S", "4a", 0, 0.3044, 0.3065], ["S", "4a", 0, 0.3516, 0.6868], ["S", "4a", 0, 0.4984, 0.3945]]}}, "values": {"formation_energy_eV_per_atom": -1.319, "energy_above_hull_meV_per_atom": 54, "cohesive_energy_eV_per_atom": 3.99, "band_gap_eV": 0.79, "gap_is_direct": false, "least_direct_gap_eV": 0.82, "density_g_per_cm3": 4.54, "volume_Å3_per_atom": 25.53, "magnetic_order": "none", "formation_energy_with_spin_orbit_eV_per_atom": -1.315, "band_gap_with_spin_orbit_eV": 0.74, "least_direct_gap_with_spin_orbit_eV": 0.78, "dimensions_of_bonding": 3, "is_polar": true, "nearest_neighbours_Å": {"Zn–S": 2.27, "Te–S": 2.46, "Ba–S": 3.04}, "neighbours": {"Ba1": "8 S at 3.05 to 3.49 Å", "Ba2": "8 S at 3.04 to 3.46 Å", "Zn": "4 S (1 at 2.27, 2 at 2.35 and 1 at 2.68 Å) [ZnS₄, with angles of 95, 101, 117 and 119°]", "Te": "6 S at 2.46 to 2.92 Å [TeS₆ octahedron, uneven bonds, angles 83 to 98°]", "S1": "2 Zn at 2.35 Å (119° apart), 1 Te at 2.92 Å and 2 Ba at 3.39 and 3.46 Å", "S2": "2 Te at 2.70 Å (98° apart) and 3 Ba (1 at 3.17 and 2 at 3.24 Å)", "S3": "1 Zn at 2.68 Å, 2 Te at 2.73 Å and 3 Ba (1 at 3.38 and 2 at 3.49 Å)", "S4": "1 Te at 2.46 Å and 4 Ba (2 at 3.20 and 2 at 3.23 Å)", "S5": "1 Zn at 2.27 Å and 4 Ba (2 at 3.04 and 2 at 3.05 Å)"}, "shortest_distances_of_other_pairs_Å": {"Ba–Zn": 3.97}, "lowest_mixture_of_other_formulas": [{"formula": "BaTeS3", "space_group": "Pnma", "share_of_atoms": 0.556, "formation_energy_eV_per_atom": -1.089, "structure_is_from": "the Materials Project"}, {"formula": "Ba2ZnS3", "space_group": "Pnma", "share_of_atoms": 0.333, "formation_energy_eV_per_atom": -1.981, "structure_is_from": "the Materials Project"}, {"formula": "ZnS", "space_group": "F-43m", "share_of_atoms": 0.111, "formation_energy_eV_per_atom": -0.973, "structure_is_from": "the Materials Project"}], "energy_above_that_mixture_meV_per_atom": 54}, "notes_on_the_results": {"notes": ["Through its 8 S, Ba1 shares faces with 3 Ba, edges with 3 Ba, 2 Zn and 3 Te, and corners with 4 Ba, 2 Zn and 3 Te. Through its 8 S, Ba2 shares faces with 3 Ba and 1 Te, edges with 3 Ba and 2 Te, and corners with 4 Ba, 5 Zn and 2 Te. Through its 4 S, Zn shares edges with 2 Ba and 2 Te, and corners with 7 Ba and 2 Zn (Zn–S–Zn 119°). Through its 6 S, Te shares a face with 1 Ba, edges with 5 Ba, 2 Zn and 2 Te, and corners with 5 Ba.", "No moments survive from a start with parallel spins.", "The band gap is indirect, from a point near k = (0.29, 1, 0) to the zone-boundary point k = (0, 1, 0). The least direct gap lies at Γ. Here k is in the reciprocal axes of the conventional cell."]}, "run_times": {"relaxation_and_ground_state": ["The learned potential PET-MAD, first guess at the structure, which DFT may not use (18 atoms): 15 s on 4 vCPUs (AMD EPYC).", "r²SCAN+rVV10 single point, 2 runs (18 atoms): 19 s (24 k-points) and 34 s (20 k-points, spin-polarised) on 4 vCPUs (AMD EPYC).", "r²SCAN+rVV10 single point (18 atoms, 80 k-points): 13 s on 16 vCPUs (AMD EPYC).", "r²SCAN+rVV10 relaxation (18 atoms, 81 k-points, 8 steps): 42 s on 16 vCPUs (AMD EPYC).", "r²SCAN+rVV10 single point with band energies, 2 runs (18 atoms, 80 k-points): 19 s (bands at 15 k-points) and 27 s (bands at 69 k-points) on 16 vCPUs (AMD EPYC).", "r²SCAN+rVV10+SOC single point with band energies (18 atoms, 24 k-points, bands at 12 k-points): 32 s on 16 vCPUs (AMD EPYC).", "Together these used 40 vCPU-minutes."]}}